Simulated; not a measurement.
{"formula": "PuHS", "space_group": "P-6m2", "property": "band gap", "method": {"name": "HSE06, without phonons or spin–orbit coupling", "program": "dft", "known_error": "We have no test on such magnets, and in our tests on four magnetic dioxides of actinides HSE06 missed the measured gap by 0.3 eV on average."}, "notes": ["HSE06 with spin–orbit coupling isn't set up here for magnets.", "Spin–orbit coupling, which is left out, splits a partly filled f shell, and may change this gap markedly.", "The remaining notes are on the crystal's structure and ground state.", "A partly filled 5f shell has several states in r²SCAN, and a calculation can end in one that is up to 0.1 eV per atom above the lowest, with another gap and another ranking of the magnetic orders. In our tests, r²SCAN's volumes for metals with moments on plutonium ran from 6% too small to 10% too large.", "The ground state's moments on plutonium are the spins alone, without the orbital moments that spin–orbit coupling brings. The real moments on plutonium, and their order, may be quite different, and in many such metals they vanish.", "DFT can miss strong correlation in the 5f bands of plutonium, so the real states at the Fermi level may be quite different.", "r²SCAN can give a metal moments that are too large, or that the real one lacks, and can choose the wrong order."], "caution": "The crystal's structure or ground state is in some doubt; see the notes after the results.", "values": {"band_gap_eV": 1.09, "gap_type": "direct", "valence_top_at": "Γ", "conduction_bottom_at": "Γ", "least_direct_gap_eV": 1.09, "band_gap_with_spin_orbit_eV": null}, "structure": {"cell": {"a": 3.838, "c": 3.81}, "sites": [["Pu", "1a", 0, 0, 0], ["H", "1c", "1/3", "2/3", 0], ["S", "1f", "2/3", "1/3", 0.5]], "relaxed_in": "r²SCAN", "starting_structure": "a calculated one from the Alexandria database"}, "ground_state": {"method": "r²SCAN", "program": "dft", "energy_above_hull_meV_per_atom": 14, "band_gap_eV": 0.0, "band_gap_with_spin_orbit_eV": 0.0, "magnetic_order": "ferromagnetic", "kind_of_order_is_decided_in_this_method": false}, "notes_on_the_results": {"notes": ["Both edges belong to the majority spin.", "The structure was relaxed as a metal's, since r²SCAN leaves it no gap.", "The remaining notes are on the crystal's structure and ground state.", "The crystal lies 14 meV per atom above another structure of this formula, one built by analogy with a form of CeHSe, in space group P6_3/mmc.", "The magnetic order is undecided, since an order that lay near or below parallel spins in rougher runs has no final run on this structure.", "The ground state's bands, in r²SCAN, touch or overlap only slightly, and that functional can close a real gap.", "Spin–orbit coupling takes the ground state's density of states at the Fermi level from 0.17 to 0.14 per eV per atom."]}, "run_times": {"this_property": ["HSE06 single point with band energies, 2 runs (3 atoms, 7×7×7 k-mesh, bands at 14 k-points, spin-polarised): 3.3 to 4.7 min each on 16 vCPUs (Intel Xeon).", "PBEsol+U single point, 2 runs (3 atoms, 64 k-points, spin-polarised): 5 to 6 s each on 4 vCPUs (Intel Xeon).", "PBEsol+U search for the lowest filling of the orbitals (3 atoms, 64 k-points, spin-polarised, light settings): 35 s on 4 vCPUs (Intel Xeon).", "Together these used 2.2 vCPU-hours."]}}